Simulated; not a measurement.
{"formula": "Ca3Pt8Cu", "space_group": "R3m", "property": "plasma frequency and Fermi velocity", "method": {"name": "r²SCAN", "program": "The DFT code and BoltzTraP2 26.3.1", "known_error": "In our tests on 28 metals, its plasma frequencies missed the measured ones by 13% in the median and were mostly too high, most of all in the magnets Fe and FeSn, at 1.7 and 2.6 times the measured."}, "notes": ["BoltzTraP2 interpolated the bands from 663 irreducible k-points. The sums over the Fermi surface are at 300 K, without spin–orbit coupling. The plasma frequency is Drude's, unscreened. All electrons are taken to have one mean free path λ, which isn't calculated. Correlations that make electrons heavier are left out."], "values": {"plasma_frequency_eV": 4.36, "rms_fermi_velocity_1e5_m_per_s": 4.7, "resistivity_times_mean_free_path_1e-16_ohm_m2": 13.4, "lowest_plasma_frequency_eV": 4.34, "highest_plasma_frequency_eV": 4.42, "resistivity_times_mean_free_path_along_best_axis_1e-16_ohm_m2": 12.7, "resistivity_times_mean_free_path_along_worst_axis_1e-16_ohm_m2": 13.8}, "structure": {"cell": {"a": 5.36, "c": 26.225}, "sites": [["Ca", "3a", 0, 0, 0], ["Ca", "3a", 0, 0, 0.1295], ["Ca", "3a", 0, 0, 0.5143], ["Pt", "3a", 0, 0, 0.3163], ["Pt", "3a", 0, 0, 0.8171], ["Pt", "9b", 0.167, 0.833, 0.3995], ["Pt", "9b", 0.1665, 0.8335, 0.9011], ["Cu", "3a", 0, 0, 0.6461]], "relaxed_in": "r²SCAN", "starting_structure": "a calculated one from the Alexandria database"}, "ground_state": {"method": "r²SCAN", "program": "dft", "energy_above_hull_meV_per_atom": 48, "magnetic_order": "none"}, "notes_on_the_results": {"notes": ["The plasma frequency is 4.34 eV in the ab plane and 4.42 along c, with a root mean square of 4.36. On their own k-mesh, these sums have 0.60 states per eV and atom at the Fermi level.", "The resistivity times λ is 13.8 × 10⁻¹⁶ Ω m² in the ab plane and 12.7 along c, with a harmonic mean of 13.4."]}, "run_times": {"this_property": ["r²SCAN single point with band energies (12 atoms, 242 k-points, bands at 48 k-points): 34 s on 4 vCPUs (AMD EPYC).", "r²SCAN single point with band energies, 6 runs (12 atoms, 242 k-points): from 17 s (bands at 98 k-points) to 85 s (bands at 663 k-points) on 16 vCPUs (AMD EPYC), summing to 4.2 min.", "BoltzTraP2, band interpolation and Boltzmann transport, 4 runs (12 atoms): from 5 s (7 bands, 48 irreducible k-points) to 9 s (8 bands, 663 irreducible k-points) on 4 vCPUs (AMD EPYC), summing to 27 s.", "Together these used 71 vCPU-minutes."]}}